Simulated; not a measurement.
{"formula": "Na3Tl3PuBr8", "space_group": "R-3m", "property": "effective masses", "method": {"name": "r²SCAN+rVV10 without spin–orbit coupling or phonons, as the bare bands' conductivity masses, averaged over each edge's carriers at 300 K", "program": "The DFT code and BoltzTraP2 26.3.1", "known_error": "Our tests don't cover masses that fail their checks, or that are from a gap under 0.1 eV."}, "notes": ["Carrier masses, by BoltzTraP2 on the DFT code's bands in r²SCAN+rVV10 without spin–orbit coupling, whose gap is 0.06 eV. They are averaged over the carriers in all of a band edge's valleys at 300 K, with one relaxation time, and over magnetic domains. The figures in these notes are only a guide, and aren't given as values.", "In reality an actinide's 5f bands are much changed by spin–orbit coupling and by correlation, which are left out, so the figures for any edge that is made of them are only a rough guide.", "The remaining notes are on the crystal's structure and ground state.", "A partly filled 5f shell has several states in r²SCAN, and a calculation can end in one that is up to 0.1 eV per atom above the lowest, with another gap and another ranking of the magnetic orders. In our tests, r²SCAN's volumes for metals with moments on plutonium ran from 6% too small to 10% too large.", "The ground state's moments on plutonium are the spins alone, without the orbital moments that spin–orbit coupling brings. The real moments on plutonium, and their order, may be quite different, and in many such metals they vanish.", "r²SCAN puts the filled 5f levels of plutonium too high and the empty ones too low, so the real gap may be much wider than r²SCAN's, as it was by 1.5 to 2 eV in our tests of three dioxides.", "r²SCAN+rVV10 can choose the wrong magnetic order, or give one to a crystal that really has none."], "caution": "Some of these results are doubtful; see the notes after them.", "structure": {"cell": {"a": 8.535, "c": 23.18}, "sites": [["Na", "9d", 0.5, 0, 0.5], ["Tl", "9e", 0.5, 0, 0], ["Pu", "3b", 0, 0, 0.5], ["Br", "6c", 0, 0, 0.2362], ["Br", "18h", 0.1685, 0.8315, 0.5714]], "relaxed_in": "r²SCAN+rVV10", "starting_structure": "a calculated one from the Alexandria database"}, "values": {"electron_mass_mₑ": null, "hole_mass_mₑ": null}, "ground_state": {"method": "r²SCAN+rVV10", "program": "dft", "energy_above_hull_meV_per_atom": 87, "magnetic_order": "antiferromagnetic", "kind_of_order_is_decided_in_this_method": false}, "notes_on_the_results": {"notes": ["Electrons: 1.82 mₑ in the ab plane and 1.97 along c, with a harmonic mean of 1.86. Their density-of-states mass, with all bands and valleys, is 3.02 mₑ. At the edge's own wavevector, the next band of its spin lies 0.40 eV higher. Among the states within 0.1 eV of the edge, that vertical distance falls to about 0.07 eV.", "Holes: 11.6 mₑ in the ab plane and 7.55 along c, with a harmonic mean of 9.82. Their density-of-states mass, with all bands and valleys, is 9.88 mₑ. At the edge's own wavevector, the next band of its spin lies 0.14 eV lower. Among the states within 0.1 eV of the edge, that vertical distance falls to about 0.03 eV.", "The magnetic cell is twice as large as the crystal's primitive cell. That folds the bands, so the next band can be the same one, brought from another wavevector.", "With a gap under 0.1 eV the masses are unsure, since a slight error in the levels could close it, or change a light mass greatly.", "The remaining notes are on the crystal's structure and ground state.", "The magnetic order is undecided, since the lowest states are too close to rank with confidence."]}, "run_times": {"this_property": ["r²SCAN+rVV10 single point with band energies, 7 runs (30 atoms, 108 k-points, spin-polarised): from 26 min (bands at 22 k-points) to 49 min (bands at 320 k-points) on 32 vCPUs (Intel Xeon), summing to 4.2 h.", "BoltzTraP2, band interpolation and Boltzmann transport (30 atoms, 10 bands, 457 irreducible k-points): 10 s on 4 vCPUs (AMD EPYC).", "Together these used 134 vCPU-hours."]}}